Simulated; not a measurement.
{"formula": "FeTeS", "space_group": "Pmn2_1", "property": "band gap under pressure", "method": {"name": "r²SCAN, from cells of slightly less and more volume with the shape and atoms relaxed, at 0 K", "program": "dft", "known_error": "In our tests of r²SCAN on nine mostly stiff crystals without moments, the gap's dE/d ln V was on average 1.0 eV from the measured one and its dE/dP 7 meV per GPa, though a soft crystal's error per GPa can be many times that."}, "notes": ["The slopes leave out spin–orbit coupling, which can change them."], "caution": "Some of these results are doubtful; see the notes after them.", "structure": {"cell": {"a": 3.662, "b": 5.845, "c": 4.852}, "sites": [["Fe", "2a", 0, 0.228, 0], ["Te", "2a", 0, 0.6281, 0.2032], ["S", "2a", 0, 0.8881, 0.7777]], "relaxed_in": "r²SCAN", "starting_structure": "a calculated one from the Open Quantum Materials Database"}, "values": {"gap_slope_with_pressure_meV_per_GPa": -1.9, "gap_slope_with_log_volume_eV": 0.22, "least_direct_gap_slope_with_log_volume_eV": -1.12, "hydrostatic_bulk_modulus_GPa": 116}, "ground_state": {"method": "r²SCAN", "program": "dft", "energy_above_hull_meV_per_atom": 167, "band_gap_eV": 0.7, "band_gap_with_spin_orbit_eV": 0.7, "magnetic_order": "none"}, "notes_on_the_results": {"notes": ["With 2% less and more volume (steps of 0.02 in ln V), and the shape and atoms relaxed, the pressure changes by +2.43 and −2.20 GPa, which is a bulk modulus of 116 GPa. Each 1% of volume changes a by 0.36%, b by 0.31% and c by 0.33%.", "The r²SCAN gap changes by −5 meV when squeezed and by +4 meV when stretched, so dE/d ln V is 0.22 eV and dE/dP is −1.9 meV per GPa.", "The least direct gap changes by +23 meV when squeezed and by −21 meV when stretched, so its dE/d ln V is −1.12 eV and its dE/dP is 9.7 meV per GPa.", "A slope of under 1 eV in the volume is within the method's error, so even its sign is unsure.", "The remaining notes are on the crystal's structure and ground state.", "Without spin–orbit coupling, a narrow gap in r²SCAN of a compound of Sb, Te, Hg or Tl can be too wide as well as too narrow."]}, "run_times": {"this_property": ["r²SCAN relaxation in a fixed cell, 6 runs (6 atoms, 360 k-points): from 14 s (1 step) to 28 s (5 steps) on 4 vCPUs, summing to 2.2 min.", "r²SCAN single point with band energies, 3 runs (6 atoms): from 13 s (224 k-points, bands at 75 k-points) to 17 s (210 k-points, bands at 75 k-points) on 4 vCPUs, summing to 47 s.", "Together these used 12 vCPU-minutes."]}}